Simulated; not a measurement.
{"formula": "SrPdZnSb2", "space_group": "P4/nmm", "property": "electric field gradients and quadrupole couplings", "method": {"name": "r²SCAN", "program": "our DFT code", "known_error": "In our tests on 74 crystals, 83 quadrupole couplings of various elements lay typically 10% from the measured ones, and within 25% four times in five, though small ones can be far off."}, "notes": ["The gradients are for atoms at rest. Vzz is the tensor's principal value of largest size. A coupling is the size of eQVzz/h, for the isotope's tabulated quadrupole moment Q (Stone, IAEA, INDC(NDS)-0833, 2021). A site's number counts its element's sites in the structure's order.", "Spin–orbit coupling is left out, which can move the gradients at and beside Sb. In our tests it moved some heavy elements' by next to nothing, and Bi's in Bi₂Se₃ by over half.", "The gradient at Pd is what is left of large parts that cancel. In our repeats of gradients over 0.3 × 10²¹ V/m² that passed our other checks, our DFT code's and VASP's sizes differed by over a quarter at 3 of 36 sites of Pd and 12 of 55 of Pt."], "caution": "Some of these results are doubtful; see the notes after them.", "structure": {"origin_choice": 2, "cell": {"a": 4.633, "c": 11.296}, "sites": [["Sr", "2c", 0.25, 0.25, 0.2577], ["Pd", "2c", 0.25, 0.25, 0.6298], ["Zn", "2a", 0.75, 0.25, 0], ["Sb", "2b", 0.75, 0.25, 0.5], ["Sb", "2c", 0.25, 0.25, 0.8664]], "relaxed_in": "r²SCAN", "starting_structure": "a calculated one from the Open Quantum Materials Database"}, "values": {"sites": {"Sr": {"Vzz_1e21_V_per_m2": 3.1, "asymmetry": 0.0, "isotope": "87Sr", "quadrupole_coupling_size_MHz": 22.8, "highest_NQR_line_MHz": 3.81}, "Pd": {"Vzz_1e21_V_per_m2": -4.52, "asymmetry": 0.0, "isotope": "105Pd", "quadrupole_coupling_size_MHz": 72.1, "highest_NQR_line_MHz": 21.6}, "Zn": {"Vzz_1e21_V_per_m2": -1.21, "asymmetry": 0.0, "isotope": "67Zn", "quadrupole_coupling_size_MHz": 3.56, "highest_NQR_line_MHz": 1.07}, "Sb1": {"Vzz_1e21_V_per_m2": -25.0, "asymmetry": 0.0, "Vzz_axis": "along c", "isotope": "121Sb", "quadrupole_coupling_size_MHz": 328, "highest_NQR_line_MHz": 98.4}, "Sb2": {"Vzz_1e21_V_per_m2": -5.73, "asymmetry": 0.0, "Vzz_axis": "along c (towards a neighbouring Pd)", "isotope": "121Sb", "quadrupole_coupling_size_MHz": 75.3, "highest_NQR_line_MHz": 22.6}}}, "ground_state": {"method": "r²SCAN", "program": "our DFT code", "energy_above_hull_meV_per_atom": 43, "magnetic_order": "none"}, "notes_on_the_results": {"notes": ["By Löwdin's projections, Sb1's p orbital along the axis of Vzz holds 1.33 electrons, and the two across it 1.04 each on average; Sb2's p orbital along the axis of Vzz holds 1.43 electrons, and the two across it 1.41 each on average. These counts move charge from anions to cations, so they compare only between sites with like neighbours, and to about 0.03 electron. In our tests such counts followed large changes of a gradient, but not always those of about 10%.", "At Sr, Pd and Zn, a coarser mesh of k-points may change the gradient by up to a quarter, or by 0.04 × 10²¹ V/m² where it is small."]}, "run_times": {"this_property": ["Our DFT code, r²SCAN single point with electric field gradients, 2 runs (10 atoms): 12 s (768 k-points) and 19 s (1,620 k-points) on 16 vCPUs (AMD EPYC).", "Our DFT code, r²SCAN single point (10 atoms, 384 k-points): 34 s on 4 vCPUs (AMD EPYC).", "Together these used 11 vCPU-minutes."]}}